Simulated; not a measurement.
{"material": "monolayer PbI₂ on Al(110)", "family": "contacts to monolayer semiconductors", "design": {"channel": "PbI2", "contact": "Al", "face": "(110)"}, "system": "monolayer PbI₂ on Al(110)", "channel": "PbI₂", "contact": "Al", "contact_structure": "fcc", "contact_face": "(110)", "method": "One unstrained sheet on a slab of the contact, relaxed in r²SCAN+rVV10 by our DFT code, with 0.1 eV of Gaussian smearing, from a structure that the learned potential PET-MAD had chosen and relaxed. The Fermi level and the electrostatic potential are from r²SCAN+rVV10 single points in our DFT code. The work of separation is from r²SCAN+rVV10 single points on the whole and its two parts, in our DFT code. The free sheet's HSE06 band edges, from our DFT code, with spin–orbit shifts from HSE06 runs with and without the coupling in our DFT code, are placed by the electrostatic potential at the sheet's innermost atoms. The values are the cells' weighted mean. The check against measurements used spin–orbit shifts from r²SCAN+rVV10 in VASP, and wasn't repeated with the shifts that are used here.", "check_against_measurements": {"summary": "Against published spectra of 18 monolayers on clean conductors (such as those of Bruix et al.), hole barriers were 0.20 eV off (root mean square, and 0.64 at worst), and the change from one channel to another 0.13 eV off, while three monolayer transistors' electron barriers (Xing et al. and Liu et al.) were 0.16 to 0.63 eV under the calculated ones. The change from one contact to another is much less sure: in those spectra it was 0.23 eV off, no better than predicting no change (0.20), and in devices, mostly of thicker flakes that were calculated as one sheet, it was 0.34 eV off against 0.42, a gain that rests on one laboratory's series, with only 5 of 14 large calculated changes measured at half their size or more. One more measured contact gave no result, as its relaxation didn't settle. A later comparison, with one spectrum each of MoSSe, WSSe, PtTe₂, phosphorene, arsenene and PbI₂ (such as that of Sakano et al.), was worse: their hole barriers were 0.38 eV off (0.73 for phosphorene), and a change of channel 0.41 eV, against 0.73 for predicting none. Beyond those, only the dichalcogenides of Mo and W, PtSe₂, InSe and GaSe were compared. The other properties, the metallic compounds and most of the other contacts weren't.", "properties": {"electron barrier": {"bar": "missed, with an error of 0.23 eV in a change of contact in spectra, against 0.20 for predicting no change, though it met the bar in devices and, over all the spectra, for a change of channel", "least_change_taken_as_resolved": "0.45 eV"}, "hole barrier": {"bar": "missed, with an error of 0.23 eV in a change of contact in spectra, against 0.20 for predicting no change, though it met the bar in devices and, over all the spectra, for a change of channel", "least_change_taken_as_resolved": "0.45 eV"}}, "failed": {"a barrier's change between two contacts, against spectra": "an error in a change of 0.23 eV, against a bar of 0.40 and 0.20 for predicting no change, though it beat that against devices"}}, "limits": "This is an ideal, clean and static contact to an undoped sheet, unlike a metal that is evaporated straight onto one. The free sheet's edges are moved rigidly, which leaves out the contact's screening of the gap and the mixing of their states. Barriers read from transistors can be far lower. Only pure Fe, Co and Ni have spin, and no charge density wave is looked for, though a contact's free top layer can relax into one. The sheet can shift one thin slab's work function by up to about 0.3 eV.", "caution": "Some of these results are doubtful; see the notes after them.", "definitions": "The electron barrier is the sheet's conduction edge less the Fermi level, and the hole barrier the Fermi level less its valence edge. The spacing is between the two facing planes of atoms. The work of separation parts the two without letting either relax.", "free_sheet": {"structure": "1T", "lattice_A": [4.556, 4.556], "ionisation_energy_eV": 6.732, "electron_affinity_eV": 4.278}, "values": {"electron_barrier_eV": -0.264, "hole_barrier_eV": 2.718, "work_function_of_slab_underside_eV": 4.052, "vacuum_level_change_on_adding_sheet_eV": -0.062, "rigid_work_of_separation_J_per_m2": 0.268, "spacing_between_outer_planes_A": 3.2}, "cells": [{"contact_thickness": "6 planes", "contact_strains": [0.0095, -0.0109], "area_A2": 89.87, "weight": 0.5, "values": {"electron_barrier_eV": -0.296, "hole_barrier_eV": 2.75, "work_function_of_slab_underside_eV": 3.978, "vacuum_level_change_on_adding_sheet_eV": -0.029, "rigid_work_of_separation_J_per_m2": 0.272, "spacing_between_outer_planes_A": 3.161}, "largest_force_eV_per_A": 0.018, "structure_from_learned_potential": {"cell_A": [[0.0, 7.891, 0.0], [-11.389, -3.945, 0.0], [0.0, 0.0, 27.874]], "symbols": ["I", "Pb", "I", "I", "Pb", "I", "I", "Pb", "I", "I", "Pb", "I", "I", "Pb", "I", "Al", "Al", "Al", "Al", "Al", "Al", "Al", "Al", "Al", "Al", "Al", "Al", "Al", "Al", "Al", "Al", "Al", "Al", "Al", "Al", "Al", "Al", "Al", "Al", "Al", "Al", "Al", "Al", "Al", "Al", "Al", "Al", "Al", "Al", "Al", "Al", "Al", "Al", "Al", "Al", "Al", "Al", "Al", "Al", "Al", "Al", "Al", "Al"], "positions_A": [[-13.493, 4.537, 20.866], [-13.525, 7.171, 18.981], [-11.255, 5.846, 17.024], [-8.987, 4.546, 20.857], [-8.974, 7.169, 18.958], [-6.661, 5.848, 17.078], [-11.234, 8.492, 20.85], [-11.247, 11.116, 18.956], [-8.946, 9.797, 17.04], [-4.402, 4.529, 20.874], [-4.413, 7.18, 18.999], [-2.162, 5.85, 17.062], [-6.717, 8.475, 20.867], [-6.694, 11.119, 18.994], [-4.42, 9.793, 17.083], [0.002, 3.942, 13.91], [0.005, 0.013, 13.915], [-2.843, 3.955, 13.914], [-2.845, -0.001, 13.916], [-5.694, 3.954, 13.915], [-5.69, -0.0, 13.916], [-8.543, 3.942, 13.911], [-8.541, 0.013, 13.916], [-9.969, 1.976, 12.643], [-9.959, -1.968, 12.645], [-1.418, 5.924, 12.641], [-1.427, 1.975, 12.65], [-4.27, 5.922, 12.651], [-4.268, 1.976, 12.638], [-7.121, -1.968, 12.639], [-7.111, 1.976, 12.654], [-8.542, 3.945, 11.143], [-8.542, 0.0, 11.143], [0.0, 0.0, 11.143], [0.0, 3.945, 11.143], [-2.847, 0.0, 11.143], [-2.847, 3.945, 11.143], [-5.695, 0.0, 11.143], [-5.695, 3.945, 11.143], [-7.118, -1.973, 9.797], [-7.118, 1.973, 9.797], [-9.966, -1.973, 9.797], [-9.966, 1.973, 9.797], [-1.424, 1.973, 9.797], [-1.424, 5.918, 9.797], [-4.271, 1.973, 9.797], [-4.271, 5.918, 9.797], [-5.695, 0.0, 8.292], [-5.695, 3.945, 8.292], [-8.542, 0.0, 8.292], [-8.542, 3.945, 8.292], [0.0, 3.945, 8.292], [0.0, 0.0, 8.292], [-2.847, 3.945, 8.292], [-2.847, 0.0, 8.292], [-4.271, 1.973, 7.0], [-4.271, 5.918, 7.0], [-7.118, 1.973, 7.0], [-7.118, -1.973, 7.0], [-9.966, 1.973, 7.0], [-9.966, -1.973, 7.0], [-1.424, 5.918, 7.0], [-1.424, 1.973, 7.0]]}, "structure_after_dft": {"cell_A": [[0.0, 7.891, 0.0], [-11.389, -3.945, 0.0], [0.0, 0.0, 27.874]], "symbols": ["I", "Pb", "I", "I", "Pb", "I", "I", "Pb", "I", "I", "Pb", "I", "I", "Pb", "I", "Al", "Al", "Al", "Al", "Al", "Al", "Al", "Al", "Al", "Al", "Al", "Al", "Al", "Al", "Al", "Al", "Al", "Al", "Al", "Al", "Al", "Al", "Al", "Al", "Al", "Al", "Al", "Al", "Al", "Al", "Al", "Al", "Al", "Al", "Al", "Al", "Al", "Al", "Al", "Al", "Al", "Al", "Al", "Al", "Al", "Al", "Al", "Al"], "positions_A": [[-13.502, 4.533, 20.856], [-13.523, 7.169, 18.972], [-11.254, 5.856, 17.032], [-8.985, 4.543, 20.847], [-8.966, 7.173, 18.957], [-6.668, 5.846, 17.068], [-11.24, 8.489, 20.842], [-11.243, 11.118, 18.951], [-8.947, 9.8, 17.039], [-4.407, 4.525, 20.867], [-4.411, 7.169, 18.992], [-2.158, 5.849, 17.057], [-6.71, 8.475, 20.862], [-6.688, 11.115, 18.983], [-4.421, 9.788, 17.073], [0.0, 3.953, 13.893], [0.0, -0.012, 13.892], [-2.846, 3.936, 13.891], [-2.845, 0.004, 13.893], [-5.693, 3.942, 13.893], [-5.694, -0.002, 13.892], [-8.542, 3.952, 13.894], [-8.542, -0.012, 13.892], [-9.962, 1.971, 12.604], [-9.968, -1.974, 12.608], [-1.424, 5.917, 12.601], [-1.421, 1.971, 12.611], [-4.27, 5.917, 12.616], [-4.27, 1.97, 12.597], [-7.117, -1.975, 12.6], [-7.118, 1.972, 12.619], [-8.542, 3.945, 11.14], [-8.542, 0.0, 11.14], [0.0, 0.0, 11.14], [0.0, 3.945, 11.14], [-2.847, 0.0, 11.14], [-2.847, 3.945, 11.14], [-5.695, 0.0, 11.14], [-5.695, 3.945, 11.14], [-7.118, -1.973, 9.786], [-7.118, 1.973, 9.786], [-9.966, -1.973, 9.786], [-9.966, 1.973, 9.786], [-1.424, 1.973, 9.786], [-1.424, 5.918, 9.786], [-4.271, 1.973, 9.786], [-4.271, 5.918, 9.786], [-5.695, 0.0, 8.328], [-5.695, 3.945, 8.328], [-8.542, 0.0, 8.328], [-8.542, 3.945, 8.328], [0.0, 3.945, 8.328], [0.0, 0.0, 8.328], [-2.847, 3.945, 8.328], [-2.847, 0.0, 8.328], [-4.271, 1.973, 7.038], [-4.271, 5.918, 7.038], [-7.118, 1.973, 7.038], [-7.118, -1.973, 7.038], [-9.966, 1.973, 7.038], [-9.966, -1.973, 7.038], [-1.424, 5.918, 7.038], [-1.424, 1.973, 7.038]]}}, {"contact_thickness": "7 planes", "contact_strains": [0.0095, -0.0109], "area_A2": 89.87, "weight": 0.5, "values": {"electron_barrier_eV": -0.232, "hole_barrier_eV": 2.686, "work_function_of_slab_underside_eV": 4.126, "vacuum_level_change_on_adding_sheet_eV": -0.096, "rigid_work_of_separation_J_per_m2": 0.263, "spacing_between_outer_planes_A": 3.239}, "largest_force_eV_per_A": 0.013, "structure_from_learned_potential": {"cell_A": [[0.0, 7.891, 0.0], [-11.389, -3.945, 0.0], [0.0, 0.0, 29.374]], "symbols": ["I", "Pb", "I", "I", "Pb", "I", "I", "Pb", "I", "I", "Pb", "I", "I", "Pb", "I", "Al", "Al", "Al", "Al", "Al", "Al", "Al", "Al", "Al", "Al", "Al", "Al", "Al", "Al", "Al", "Al", "Al", "Al", "Al", "Al", "Al", "Al", "Al", "Al", "Al", "Al", "Al", "Al", "Al", "Al", "Al", "Al", "Al", "Al", "Al", "Al", "Al", "Al", "Al", "Al", "Al", "Al", "Al", "Al", "Al", "Al", "Al", "Al", "Al", "Al", "Al", "Al", "Al", "Al", "Al", "Al"], "positions_A": [[-19.458, 4.56, 22.33], [-19.493, 7.188, 20.434], [-17.198, 5.882, 18.498], [-14.963, 4.545, 22.354], [-14.939, 7.179, 20.47], [-12.648, 5.844, 18.576], [-17.227, 8.525, 22.319], [-17.21, 11.144, 20.419], [-14.894, 9.795, 18.543], [-10.349, 4.532, 22.36], [-10.385, 7.176, 20.489], [-8.125, 5.875, 18.522], [-12.67, 8.473, 22.374], [-12.66, 11.121, 20.492], [-10.405, 9.79, 18.564], [0.003, 3.951, 15.394], [0.001, 0.001, 15.394], [-2.85, 3.958, 15.396], [-2.852, -0.005, 15.396], [-5.7, 3.95, 15.389], [-5.695, 0.002, 15.392], [-8.54, 3.956, 15.395], [-8.535, -0.003, 15.39], [-9.96, 1.975, 14.088], [-9.97, -1.969, 14.098], [-1.422, 5.921, 14.098], [-1.43, 1.975, 14.096], [-4.274, 5.92, 14.086], [-4.271, 1.976, 14.101], [-7.119, -1.97, 14.084], [-7.119, 1.976, 14.097], [-8.542, 3.945, 12.625], [-8.542, 0.0, 12.625], [0.0, 0.0, 12.625], [0.0, 3.945, 12.625], [-2.847, 0.0, 12.625], [-2.847, 3.945, 12.625], [-5.695, 0.0, 12.625], [-5.695, 3.945, 12.625], [-7.118, -1.973, 11.211], [-7.118, 1.973, 11.211], [-9.966, -1.973, 11.211], [-9.966, 1.973, 11.211], [-1.424, 1.973, 11.211], [-1.424, 5.918, 11.211], [-4.271, 1.973, 11.211], [-4.271, 5.918, 11.211], [-5.695, 0.0, 9.795], [-5.695, 3.945, 9.795], [-8.542, 0.0, 9.795], [-8.542, 3.945, 9.795], [0.0, 3.945, 9.795], [0.0, 0.0, 9.795], [-2.847, 3.945, 9.795], [-2.847, 0.0, 9.795], [-4.271, 1.973, 8.327], [-4.271, 5.918, 8.327], [-7.118, 1.973, 8.327], [-7.118, -1.973, 8.327], [-9.966, 1.973, 8.327], [-9.966, -1.973, 8.327], [-1.424, 5.918, 8.327], [-1.424, 1.973, 8.327], [-2.847, 3.945, 7.0], [-2.847, 0.0, 7.0], [-5.695, 3.945, 7.0], [-5.695, 0.0, 7.0], [-8.542, 3.945, 7.0], [-8.542, 0.0, 7.0], [0.0, 0.0, 7.0], [0.0, 3.945, 7.0]]}, "structure_after_dft": {"cell_A": [[0.0, 7.891, 0.0], [-11.389, -3.945, 0.0], [0.0, 0.0, 29.374]], "symbols": ["I", "Pb", "I", "I", "Pb", "I", "I", "Pb", "I", "I", "Pb", "I", "I", "Pb", "I", "Al", "Al", "Al", "Al", "Al", "Al", "Al", "Al", "Al", "Al", "Al", "Al", "Al", "Al", "Al", "Al", "Al", "Al", "Al", "Al", "Al", "Al", "Al", "Al", "Al", "Al", "Al", "Al", "Al", "Al", "Al", "Al", "Al", "Al", "Al", "Al", "Al", "Al", "Al", "Al", "Al", "Al", "Al", "Al", "Al", "Al", "Al", "Al", "Al", "Al", "Al", "Al", "Al", "Al", "Al", "Al"], "positions_A": [[-19.469, 4.561, 22.415], [-19.487, 7.2, 20.53], [-17.203, 5.888, 18.609], [-14.956, 4.555, 22.428], [-14.932, 7.196, 20.544], [-12.653, 5.868, 18.654], [-17.216, 8.519, 22.419], [-17.209, 11.142, 20.513], [-14.904, 9.816, 18.627], [-10.362, 4.554, 22.436], [-10.379, 7.193, 20.549], [-8.12, 5.881, 18.615], [-12.659, 8.492, 22.443], [-12.655, 11.136, 20.562], [-10.392, 9.822, 18.647], [-0.005, 3.941, 15.391], [-0.001, -0.001, 15.393], [-2.849, 3.938, 15.391], [-2.85, 0.001, 15.393], [-5.698, 3.951, 15.393], [-5.698, -0.01, 15.391], [-8.547, 3.936, 15.39], [-8.543, 0.005, 15.393], [-9.969, 1.97, 14.073], [-9.968, -1.973, 14.084], [-1.426, 5.916, 14.085], [-1.425, 1.97, 14.072], [-4.271, 5.915, 14.076], [-4.275, 1.971, 14.082], [-7.125, -1.974, 14.077], [-7.12, 1.97, 14.08], [-8.542, 3.945, 12.6], [-8.542, 0.0, 12.6], [0.0, 0.0, 12.6], [0.0, 3.945, 12.6], [-2.847, 0.0, 12.6], [-2.847, 3.945, 12.6], [-5.695, 0.0, 12.6], [-5.695, 3.945, 12.6], [-7.118, -1.973, 11.183], [-7.118, 1.973, 11.183], [-9.966, -1.973, 11.183], [-9.966, 1.973, 11.183], [-1.424, 1.973, 11.183], [-1.424, 5.918, 11.183], [-4.271, 1.973, 11.183], [-4.271, 5.918, 11.183], [-5.695, 0.0, 9.766], [-5.695, 3.945, 9.766], [-8.542, 0.0, 9.766], [-8.542, 3.945, 9.766], [0.0, 3.945, 9.766], [0.0, 0.0, 9.766], [-2.847, 3.945, 9.766], [-2.847, 0.0, 9.766], [-4.271, 1.973, 8.296], [-4.271, 5.918, 8.296], [-7.118, 1.973, 8.296], [-7.118, -1.973, 8.296], [-9.966, 1.973, 8.296], [-9.966, -1.973, 8.296], [-1.424, 5.918, 8.296], [-1.424, 1.973, 8.296], [-2.847, 3.945, 6.976], [-2.847, 0.0, 6.976], [-5.695, 3.945, 6.976], [-5.695, 0.0, 6.976], [-8.542, 3.945, 6.976], [-8.542, 0.0, 6.976], [0.0, 0.0, 6.976], [0.0, 3.945, 6.976]]}}], "notes_on_the_results": {"notes": ["a negative electron barrier means that there is none, and its size is overstated, by up to 0.62 eV, since in the slab's own method, which has no spin–orbit coupling, that band begins to fill so much later"]}, "run_times": ["starting structure from the learned potential PET-MAD, 2 runs (63 to 71 atoms): 34 to 57 s each on 16 vCPUs (AMD EPYC).", "r²SCAN+rVV10 relaxation in our DFT code, 2 runs (63 to 71 atoms): 247 to 309 s each on 16 vCPUs (AMD EPYC, Intel Xeon).", "r²SCAN+rVV10 single point in our DFT code (63 atoms): 66 s on 16 vCPUs (AMD EPYC).", "r²SCAN+rVV10 single points on the whole and its two parts in our DFT code, 2 runs (63 to 71 atoms): 84 to 187 s each on 16 vCPUs (AMD EPYC).", "r²SCAN+rVV10 single point in our DFT code (71 atoms): 51 s on 60 vCPUs (AMD EPYC).", "HSE06 run on the free sheet of PbI₂ for its spin–orbit shifts, without the coupling, started from r²SCAN, in our DFT code (3 atoms): 760 s on 16 vCPUs (Intel Xeon).", "HSE06 run on the free sheet of PbI₂ for its spin–orbit shifts, with the coupling, started from r²SCAN, in our DFT code (3 atoms): 3,174 s on 16 vCPUs (Intel Xeon)."]}